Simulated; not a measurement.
{"formula": "AgCuCdSiS4", "space_group": "I-4", "property": "point defect", "of": {"defect": "Cd on Ag's site"}, "method": {"name": "r²SCAN supercell at one k-point, searched from several starting structures in PBEsol, corrected for its size, and set against HSE06's band edges", "program": "VASP 6.6.1, with our DFT code for the band edges and the permittivity, and pydefect 0.10.1 for the correction", "known_error": "This sort of defect wasn't checked systematically, but donors' levels deeper than 0.1 eV were 0.4 eV from measured ones on average, and anion vacancies' 0.6 eV; formation energies were 0.5 eV off for Schottky and Frenkel pairs, nearly all in halides, and a like calculation of neutral oxygen vacancies was 0.8 eV off."}, "notes": ["Charges from +1 to −1 were calculated, in a supercell of 48 atoms whose images lie 10.3 Å apart. There, at one mean-value k-point, away from Γ, VASP relaxed ten defect structures with PBEsol, and then, with r²SCAN, the best at each charge that the defect held. A relaxation stops, often at its first step in the second functional, once it is predicted to gain under 4 meV more in the first or 8 meV in the second, and that gain is counted. One that runs out of steps may have up to 50 meV left. The size correction (after Kumagai and Oba) uses a static permittivity of 8.5 to 9.9 by axis.", "Only the nearest neighbours are listed, so longer bonds may be left out.", "The remaining notes are on the crystal's structure and ground state.", "r²SCAN puts Cu's and Ag's filled d levels too high, so such a compound's gap is typically 0.6 to 1.1 eV too narrow, and can close."], "values": {"host_band_gap_eV": 2.12, "stable_charges": [1, 0], "transition_levels": [{"charges": "+1/0", "above_valence_band_eV": 2.08, "below_conduction_band_eV": 0.03, "kind": "shallow donor"}], "formation_energy_with_fermi_level_at_valence_band_top_eV": {"+1": -0.59, "0": 1.49, "-1": 4.16}, "formation_energy_with_fermi_level_in_mid_gap_eV": 0.47, "growth_for_these_energies": {"favours_the_defect": "most", "chemical_potentials_from_elements_at_0_K_eV": {"Cd": -1.0, "Ag": 0.0}, "in_equilibrium_with": ["the phases into which the crystal would decompose, in its place", "elemental Ag", "solid Ag₂CdSiS₄ (structure by analogy)", "solid Cd₂SiS₄ from Alexandria"]}, "opposite_growth": {"chemical_potentials_from_elements_at_0_K_eV": {"Cd": -1.1, "Ag": 0.0}, "in_equilibrium_with": ["the phases into which the crystal would decompose, in its place", "solid Ag₂CdSiS₄ (structure by analogy)", "solid Cu₂CdSiS₄ from the Materials Project", "solid Cu₃SiS₄ from Alexandria"], "adds_to_formation_energy_eV": 0.1}}, "structure": {"cell": {"a": 5.555, "c": 10.663}, "sites": [["Ag", "2a", 0, 0, 0], ["Cu", "2b", 0, 0, 0.5], ["Cd", "2c", 0, 0.5, 0.25], ["Si", "2d", 0, 0.5, 0.75], ["S", "8g", 0.1992, 0.2644, 0.6291]], "relaxed_in": "r²SCAN", "starting_structure": "a calculated one from the Open Quantum Materials Database"}, "ground_state": {"method": "r²SCAN", "program": "our DFT code", "energy_above_hull_meV_per_atom": 11, "magnetic_order": "none"}, "notes_on_the_results": {"notes": ["Aligned by the mean electrostatic potential, HSE06's valence-band top lies 0.68 eV below r²SCAN's, and its conduction-band bottom 0.17 eV above r²SCAN's, whose gap is 1.27 eV with the supercell's settings. Unless it is said below, a deep level stays put while those edges move, so its depth changes by that edge's shift.", "The level (+1/0) is shallow: no deeper state of its electron was found by a search that began in PBEsol, and a hydrogen-like model with a calculated band mass of 0.22 free-electron masses binds it by roughly 0.034 eV. No negative state was found to be stable in the gap (though the crossing (+1/−1) lies only 0.26 eV inside the conduction band).", "At a charge of +1, it has 4 S at 2.53 Å, where Ag had 4 S at 2.53 Å.", "At a charge of −1 it or the atoms near it can rearrange, but the best such structure that was found misses being stable by 0.55 eV where it comes nearest: it has 3 S at 2.53 to 2.64 Å and 1 Cd at 2.61 Å, where Ag had 4 S at 2.53 Å (of which 1 S is now 3.76 Å away), and lies 1.4 Å off the site, and one S atom has moved 1.0 Å off its site.", "These energies put the crystal 11 meV per atom above its competing phases of other formulas, which is within the functional's error, so it is taken as level with them, which narrows the chemical potentials' range or fixes them.", "At a charge of −1 the extra electrons spread widely from each of the search's usual starting structures that settled in PBEsol, whose conduction band lies too low. So three distorted starting structures were relaxed again at a k-point where that band lies 0.45 eV higher. The lowest structure that kept those electrons localised was relaxed in r²SCAN at the usual k-point, and kept them there too.", "With the Fermi level less than 0.59 eV above the valence-band top its energy is below zero, so it would form until it had pushed the Fermi level back."]}, "run_times": {"this_property": ["Our DFT code, r²SCAN single point (8 atoms, 4×4×4 k-mesh): 8 s on 4 vCPUs (AMD EPYC).", "Our DFT code, HSE06 single point with band energies (8 atoms, 5×5×5 k-mesh, bands at 1 k-point): 57 s on 16 vCPUs (AMD EPYC).", "Our DFT code, r²SCAN single point with band energies (8 atoms, 128 k-points, bands at 4 k-points): 10 s on 4 vCPUs (AMD EPYC).", "Our DFT code, r²SCAN DFPT Γ-point phonons, permittivity and Born charges with their ground state (8 atoms, 128 k-points, further k-points of its own for the field's response): 43 s on 16 vCPUs (AMD EPYC).", "pydefect, finite-size charge corrections, 10 runs: 2 to 3 s each on 4 vCPUs (AMD EPYC), summing to 27 s.", "Its runs, timed or not, include those on the perfect crystal, and any on an element, but not those behind its hull of competing phases."]}}